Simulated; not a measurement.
{"formula": "Ba2PtSn2", "space_group": "C2/m", "property": "orbital make-up of the electronic states", "method": {"name": "r²SCAN, with Löwdin's projections of the states", "program": "our DFT code", "known_error": "In our tests on 61 crystals, our DFT code and VASP agreed within 0.05 eV on a centre and 1 point on a share nine times in ten, but another choice of orbitals often changes a share by 10 to 60% of itself, and typically moves a centre by 0.1 eV, or by 0.3 for an early metal's d and 0.7 for a metal's p."}, "notes": ["Our DFT code projects the states on free atoms' orbitals, made orthogonal by Löwdin's method, and our own script averages over energy, so counts and shares are approximate.", "A shell's centre is the mean energy of the middle 80% of its filled states, over all its element's atoms, and its marks are the means around their 10% and 90% points. Its count includes its share of the bonds, so a formally empty shell has one too.", "Energies are from the Fermi level, and states are counted down to −12 eV, or −17 for Ba 5p, Sn 5s and Sn 5p. A shell may have gaps between its marks, so its centre is a mean and needn't be a level. Weight in a distant band can pull a mark far out, and the centre too.", "Densities of states are of both spins, and are converged to about 5%, except beside narrow peaks and in dips. Those at the Fermi level are averaged over about 0.1 eV, so beside a steep edge they take in its tail.", "The rest of the states lies in shells that aren't named, such as most elements' outer s, or in no orbital, as between the atoms. Most metals' empty p shells aren't projected on, so their neighbours' counts and shares take in part of that weight.", "The empty d shell of Ba is projected on for the shares, and not for the counts.", "The d shell of Ba is wide enough to take in part of the neighbours' states, so its weight at the Fermi level can be too high.", "These states are calculated without spin–orbit coupling, which would split Ba 5p, Pt 5d and Sn 5p."], "values": {"filled_shells": {"Ba 5p": {"electrons_per_atom": 6.0, "centre_eV": -13.95, "lower_mark_eV": -14.3, "upper_mark_eV": -13.6}, "Pt 5d": {"electrons_per_atom": 9.2, "centre_eV": -3.08, "lower_mark_eV": -4.1, "upper_mark_eV": -1.8}, "Sn 5s": {"electrons_per_atom": 1.6, "centre_eV": -7.12, "lower_mark_eV": -8.8, "upper_mark_eV": -3.2}, "Sn 5p": {"electrons_per_atom": 3.4, "centre_eV": -2.01, "lower_mark_eV": -5.6, "upper_mark_eV": -0.4}}, "states_at_the_fermi_level_per_eV_per_atom": 0.51, "mean_states_per_eV_per_atom_in_ranges_from_the_fermi_level": {"−1.5 to 0 eV": 0.67, "−0.3 to 0 eV": 0.51, "0 to 0.3 eV": 0.61, "0 to 1.5 eV": 0.58}, "shares_at_the_fermi_level_percent": {"Sn 5p": 42, "Ba 5d": 37, "Pt 5d": 11, "Sn 5s": 2, "the rest": 9}, "states_at_the_fermi_level_per_eV_per_atom_of_its_element": {"Ba 5d": 0.47, "Pt 5d": 0.28, "Sn 5s": 0.022, "Sn 5p": 0.53}}, "structure": {"cell": {"a": 12.371, "b": 4.812, "c": 12.018, "beta": 114.91}, "sites": [["Ba", "4i", 0.0152, 0, 0.1634], ["Ba", "4i", 0.1883, 0, 0.6123], ["Pt", "4i", 0.3054, 0, 0.1666], ["Sn", "4i", 0.2986, 0, 0.9367], ["Sn", "4i", 0.4892, 0, 0.6196]], "relaxed_in": "r²SCAN", "starting_structure": "a calculated one from the Alexandria database"}, "ground_state": {"method": "r²SCAN", "program": "our DFT code", "energy_above_hull_meV_per_atom": 88, "magnetic_order": "none"}, "notes_on_the_results": {"notes": ["Within 1.5 eV of the Fermi level the density of states, per eV and atom and averaged over about 0.1 eV, is highest (0.88) at +1.15 eV. Within 1.5 eV of the Fermi level it is lowest (0.33) at +0.55 eV."]}, "run_times": {"this_property": ["Our DFT code, r²SCAN single point with density of states, 2 runs (10 atoms, 8×8×8 k-mesh, 15×15×15 k-mesh for the density of states): 94 s to 2.7 min each on 16 vCPUs.", "Of these, the runs added for the analysis of the shells (methods run: r²SCAN) used 25 vCPU-minutes.", "Of these, the runs added for the analysis of the Fermi level (methods run: r²SCAN) used 43 vCPU-minutes.", "A calculation may also rest on runs that weren't added for it."]}}